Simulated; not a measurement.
{"formula": "C15H18Cl2O3", "space_group": "P-1", "property": "refractive index and optical absorption", "method": {"name": "r²SCAN+rVV10 by independent particles, moved to HSE06's gap, without excitons, local fields, phonons or spin–orbit coupling", "program": "dft", "known_error": "In our tests on three crystals of molecules or rare-gas atoms the refractive index was 6 to 9% too high, partly because their relaxed cells are denser than the measured ones."}, "notes": ["Local fields, which are strong in a molecule or a molecular ion, would lower the index most along its bonds, and can halve the birefringence, though they hardly changed a carbonate's.", "The onsets rest on HSE06's gap, which is too narrow in such crystals, and leave out excitons, which lower a real edge and so take back much of that error, or reverse it. In our two tests, that gap lay 0.3 and 0.4 eV above the measured edge of absorption.", "Coordinates of k are in the reciprocal axes of the conventional cell.", "The remaining notes are on the crystal's structure and ground state.", "In a crystal of molecules, the gap in r²SCAN+rVV10 was typically 35 to 45% narrower than by G₀W₀ in our tests."], "structure": {"cell": {"a": 7.178, "b": 8.347, "c": 12.498, "alpha": 74.62, "beta": 87.25, "gamma": 86.22}, "sites": [["C", "2i", -0.0063, 0.1712, 0.2195], ["C", "2i", 0.0415, 0.7232, 0.9875], ["C", "2i", 0.0498, 0.5764, 0.3486], ["C", "2i", 0.0842, 0.1976, 0.5686], ["C", "2i", 0.0905, 0.2388, 0.1073], ["C", "2i", 0.1046, 0.2983, 0.6399], ["C", "2i", 0.221, 0.0777, 0.5563], ["C", "2i", 0.2304, 0.1677, 0.9472], ["C", "2i", 0.2386, 0.12, 0.0733], ["C", "2i", 0.2701, 0.2781, 0.6989], ["C", "2i", 0.3067, 0.3929, 0.7705], ["C", "2i", 0.3616, 0.3045, 0.8909], ["C", "2i", 0.3822, 0.0553, 0.6168], ["C", "2i", 0.4067, 0.1562, 0.6867], ["C", "2i", 0.4603, 0.5053, 0.7121], ["H", "2i", 0.0009, 0.4509, 0.3646], ["H", "2i", 0.0423, 0.7851, 0.4783], ["H", "2i", 0.0597, 0.9504, 0.7746], ["H", "2i", 0.124, 0.7465, 0.7666], ["H", "2i", 0.1125, 0.6079, 0.2645], ["H", "2i", 0.0921, 0.1567, 0.2859], ["H", "2i", 0.1581, 0.5718, 0.4079], ["H", "2i", 0.1492, 0.3581, 0.1044], ["H", "2i", 0.1813, 0.4715, 0.7768], ["H", "2i", 0.2011, 0.0013, 0.5003], ["H", "2i", 0.2005, -0.0084, 0.1078], ["H", "2i", 0.2548, 0.0627, 0.9107], ["H", "2i", 0.3522, 0.3996, 0.9372], ["H", "2i", 0.379, 0.1292, 0.0999], ["H", "2i", 0.3731, 0.7144, 0.0696], ["H", "2i", 0.4148, 0.5668, 0.3033], ["H", "2i", 0.4666, 0.8594, 0.2669], ["H", "2i", 0.4884, 0.9602, 0.6093], ["O", "2i", 0.0368, 0.2304, 0.9248], ["O", "2i", 0.1985, 0.6587, 0.9907], ["O", "2i", 0.4563, 0.7723, 0.1044], ["Cl", "2i", 0.3906, 0.6327, 0.5796], ["Cl", "2i", 0.4677, 0.3616, 0.2078]], "relaxed_in": "r²SCAN+rVV10", "starting_structure": "a measured one from the Crystallography Open Database"}, "values": {"refractive_index_at_long_wavelengths": 1.68, "electronic_permittivity": 2.83, "refractive_index_at_589_nm": 1.71, "refractive_index_at_589_nm_by_polarisation": {"at 55° from b": 1.58, "at 38° from a": 1.75, "at 32° from c": 1.78}, "birefringence_at_long_wavelengths": 0.177, "birefringence_at_589_nm": 0.196, "abbe_number": 36, "onset_of_direct_absorption_at_1_per_μm_eV": 5.2, "onset_above_band_gap_eV": 0.03, "onset_of_direct_absorption_at_10_per_μm_eV": 5.28, "direct_absorption_at_589_nm_per_μm": 0, "efficiency_of_an_ideal_solar_cell_0.5_μm_thick_by_direct_absorption_percent": 0.0}, "ground_state": {"method": "r²SCAN+rVV10", "program": "dft", "energy_above_hull_meV_per_atom": 169, "magnetic_order": "none"}, "notes_on_the_results": {"notes": ["Every transition is moved up by 0.87 eV, which makes the least direct gap 5.20 eV, as in HSE06. The band gap in HSE06 is 5.17 eV, and without phonons nothing is absorbed between the two.", "The transition across r²SCAN+rVV10's least direct gap, at a point near k = (−0.35, 0.38, 0.12), is weak: its Kane energy 2|p|²/m is 0.37 eV, as a mean over polarisations. The first transition at that point whose mean Kane energy is 1 eV or more lies 0.32 eV higher. But absorption is strong just above that gap, so the transition across the least direct gap doesn't describe the edge.", "Some polarisation reaches 1 per μm at 5.20 eV, and at 5.64 eV all of them do, a spread of 0.44 eV. The first polarisation lies at 34° from a and the last at 50° from c, 87° apart.", "Up to 12 eV, the mean ε₂, smoothed by 0.1 eV, has a peak of 3.0 at 5.8 eV.", "The remaining notes are on the crystal's structure and ground state.", "Its volume ends 8% smaller than in the measured structure from which it began. The calculation leaves out thermal and zero-point expansion."]}, "run_times": {"this_property": ["HSE06 single point with band energies (76 atoms, 8 k-points, bands at 5 k-points): 37 s on 32 vCPUs (Intel Xeon).", "r²SCAN+rVV10 single point with independent-particle optics (76 atoms, 24 k-points, 288 bands, k·p interpolation between the k-points): 2.2 min on 16 vCPUs (Intel Xeon).", "r²SCAN+rVV10 single point with independent-particle optics (76 atoms, 24 k-points, 1 k-point for the optics, 113 empty bands): 34 s on 16 vCPUs (AMD EPYC).", "Together these used 65 vCPU-minutes."]}}